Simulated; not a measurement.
{"formula": "Y5ZrCu4", "space_group": "P4/mmm", "property": "magnetic ground state among collinear orders", "method": {"name": "r²SCAN", "program": "dft", "known_error": "On metals with no moment on V to Ni or in an f shell in our tests, it told rightly whether a magnet has a net moment or is an antiferromagnet in 4 of 7, gave moments to 7 of 18 that have no magnetic order, and made weak magnets' moments several times too large. Its competing phases and elements may have used any of our builds. Put on one zero, their energies agreed within 0.13 meV per atom in nine of ten, but about one magnetic run in fifty ended in another state."}, "notes": ["The moments are spins alone, and a site's is that within a sphere whose radius is about 0.4 of its atom's shortest bond."], "caution": "Some of these results are doubtful; see the notes after them.", "structure": {"cell": {"a": 3.444, "c": 18.641}, "sites": [["Y", "1a", 0, 0, 0], ["Y", "2g", 0, 0, 0.1865], ["Y", "2g", 0, 0, 0.3737], ["Zr", "1d", 0.5, 0.5, 0.5], ["Cu", "2h", 0.5, 0.5, 0.0922], ["Cu", "2h", 0.5, 0.5, 0.2801]], "relaxed_in": "r²SCAN", "starting_structure": "a calculated one from the Alexandria database"}, "values": {"magnetic_order": "antiferromagnetic", "kind_of_order_is_decided_in_this_method": true, "net_moment_μB_per_formula_unit": 0.0, "site_moments_μB": {"Zr": [0.51, -0.51]}, "list_of_orders": [{"order": "the ground state's order (spins opposed in all of the Zr–Zr pairs at 3.44 Å and all at 18.64 Å)", "energy_meV_per_magnetic_atom": -6.8}, {"order": "spins opposed in all of the Zr–Zr pairs at 3.44 Å and none at 18.64 Å", "energy_meV_per_magnetic_atom": -3.8}, {"order": "no moments", "energy_meV_per_magnetic_atom": 0}]}, "ground_state": {"method": "r²SCAN", "program": "dft", "energy_above_hull_meV_per_atom": 51}, "notes_on_the_results": {"notes": ["By their coarse meshes of k-points, the list's energies can be several meV off.", "Spins are opposed in all of the Zr–Zr pairs at 3.44 Å and in none at 4.87 Å. The spins form alternating (111) layers, 2.4 Å apart. Only some starts reach its moments, and DFT often gives such a metal moments that the real one lacks, so this one's may not be real.", "This is the lowest state found from nine collinear starts. The list's distances and energies, per Zr, are from rougher runs with fewer k-points, on the structure relaxed from parallel spins. With the full k-points, and relaxed only where that promised a gain, this state lies 7.8 meV per Zr below the state without moments. Relaxing this order promised next to no gain, so its structure is the one to which the parallel start relaxed."]}}